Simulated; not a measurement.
{"formula": "MoS2", "space_group": "P6_3/mmc", "property": "Seebeck coefficient against doping and temperature", "of": {"carriers": "holes"}, "method": {"name": "Boltzmann equation at a constant relaxation time, on HSE06's bands with spin–orbit coupling, as our own script fitted them to its levels and r²SCAN's", "program": "The DFT code and BoltzTraP2 26.3.1", "known_error": "In our only tests with gaps over 1 eV in r²SCAN, on three oxides and TiCoSb, whose gaps reach 2.2 eV, it fell short of all 14 measured coefficients, typically by a third. Our checks add no k-points between the lines that a note describes, so a value can occasionally be off by several times what they show, above all where many bands cross near an edge, as in a supercell."}, "notes": ["Each mass is that of one parabolic band with as many holes and the same conductivity or Seebeck coefficient.", "The values without an axis are for grains of all orientations side by side.", "While one sign of carrier conducts, the coefficient depends on how the relaxation time changes with energy, and not on its length. The second set of values has scattering in proportion to the density of states, which in doped crystals missed measurements by more, nearly always falling short, and sometimes had the wrong sign.", "Doping only moves the Fermi level in the static crystal's bands, which is crude at 10²¹ per cm³. Phonon drag and polarons are left out, and whether the crystal can be so doped or so heated isn't calculated."], "caution": "Some of these results are doubtful; see the notes after them.", "values": {"net_doping_per_cm3": [1e+18, 1e+19, 1e+20, 1e+21], "seebeck_coefficient_microvolt_per_K": {"300 K": [448, 254, 93, 22], "600 K": [539, 343, 160, 49], "900 K": [593, 397, 207, 78]}, "seebeck_coefficient_with_scattering_by_density_of_states_microvolt_per_K": {"300 K": [403, 212, 64, 6], "600 K": [492, 296, 121, 9], "900 K": [543, 346, 160, 18]}, "seebeck_coefficient_by_axis_microvolt_per_K": {"a": {"300 K": [448, 254, 93, 24], "600 K": [538, 342, 159, 53], "900 K": [592, 396, 207, 83]}, "c": {"300 K": [448, 254, 92, null], "600 K": [541, 345, 163, 40], "900 K": [595, 398, 209, 63]}}, "conductivity_over_relaxation_time_1e18_per_ohm_m_s": {"300 K": [0.04, 0.4, 3.9, 35], "600 K": [0.039, 0.39, 3.9, 35], "900 K": [0.039, 0.39, 3.8, 35]}, "conductivity_over_relaxation_time_by_axis_1e18_per_ohm_m_s": {"a": {"300 K": [0.043, 0.43, 4.2, 37], "600 K": [0.042, 0.42, 4.2, 38], "900 K": [0.041, 0.41, 4.1, 37]}, "c": {"300 K": [0.034, 0.34, 3.3, null], "600 K": [0.033, 0.33, 3.3, 30], "900 K": [0.033, 0.33, 3.3, 29]}}, "undoped_seebeck_coefficient_microvolt_per_K": {"900 K": -62}, "undoped_seebeck_coefficient_with_scattering_by_density_of_states_microvolt_per_K": {"900 K": 690}, "undoped_seebeck_coefficient_by_axis_microvolt_per_K": {"a": {"900 K": -141}, "c": {"900 K": null}}, "undoped_conductivity_over_relaxation_time_1e18_per_ohm_m_s": {"900 K": 0.0015}, "undoped_conductivity_over_relaxation_time_by_axis_1e18_per_ohm_m_s": {"a": {"900 K": 0.0018}, "c": {"900 K": 0.001}}, "undoped_carriers_of_each_sign_per_cm3": {"900 K": 2e+16}, "fermi_level_below_the_valence_band_top_eV": {"300 K": [-0.07, 0.0, 0.1, 0.48], "600 K": [-0.19, -0.07, 0.08, 0.47], "900 K": [-0.34, -0.16, 0.05, 0.45]}, "conductivity_mass_in_electron_masses": {"300 K": [0.7, 0.71, 0.72, 0.8], "600 K": [0.72, 0.72, 0.72, 0.8], "900 K": [0.73, 0.73, 0.74, 0.82]}, "seebeck_mass_in_electron_masses": {"300 K": [0.7, 0.7, 0.71, 0.73], "600 K": [0.71, 0.71, 0.72, 0.83], "900 K": [0.73, 0.73, 0.74, 0.9]}, "highest_power_factor_over_relaxation_time_1e10_W_per_m_K2_s": {"300 K": 3.5, "600 K": 10, "900 K": 21}, "doping_at_that_power_factor_per_cm3": {"300 K": 5e+19, "600 K": 2e+20, "900 K": 1e+21}, "seebeck_coefficient_at_that_power_factor_microvolt_per_K": {"300 K": 131, "600 K": 127, "900 K": 78}, "with_a_coefficient_of_at_least_100_microvolt_per_K": {"highest_power_factor_over_relaxation_time_1e10_W_per_m_K2_s": {"900 K": 19}, "doping_at_that_power_factor_per_cm3": {"900 K": 3e+20}, "seebeck_coefficient_at_that_power_factor_microvolt_per_K": {"900 K": 123}}, "gap_of_these_bands_eV": 1.46}, "structure": {"cell": {"a": 3.173, "c": 12.435}, "sites": [["Mo", "2c", "1/3", "2/3", 0.25], ["S", "4f", "1/3", "2/3", 0.6249]], "relaxed_in": "r²SCAN+rVV10", "starting_structure": "a measured one from the Crystallography Open Database"}, "ground_state": {"method": "r²SCAN+rVV10", "program": "dft", "energy_above_hull_meV_per_atom": 0, "magnetic_order": "none"}, "notes_on_the_results": {"notes": ["The bands are r²SCAN's, corrected by a fit to HSE06's own levels at 50 k-points. Near the edges the fit misses a point that is left out of it by about 5 meV, on average.", "The bands have a gap of 1.46 eV.", "The sums count the calculated bands' states within 1.2 eV of the band edges, with BoltzTraP2's limit on the Fermi function's argument (fd._FD_XMAX) set to 60. For the second set, our script finds the mean squared velocity at each energy in bins of 0.005 meV, on up to eight randomly shifted k-meshes.", "BoltzTraP2 interpolated the bands from 357 k-points that symmetry leaves distinct, and misses further points near the edges by about 1 meV. The crystal's lattice planes lie up to 12.4 Å apart, so each k-point near a band edge was put on a line of 12 across the zone, at right angles to those planes. As a check, the sums were repeated with lines of half as many, and with a Fourier series that is smoother from one line to the next, each time with other random shifts. That changes the given tables of Seebeck coefficients and conductivities by 5% or less, with a coefficient's size taken as at least 86 μV/K and at most 500. Any that it changes by over 5%, or doesn't give, is null, as is an axis's coefficient wherever its conductivity is. So is any mass or power factor that rests on one, or itself changes by over 10%, or whose best doping isn't settled.", "The undoped values hang on the gap, and the coefficient above all on the assumption that electrons and holes have the same relaxation time. At 900 K the two sets disagree even in its sign, so the bands alone don't settle it. At 900 K they hold only for a perfect crystal, since a real one's defects can outnumber so few carriers. At 300 and 600 K so few carriers cross the gap that they aren't given.", "The highest power factor is sought among the dopings of 10¹⁷ to 10²¹ per cm³ that give the coefficient the carriers' own sign, and leave the Fermi level within 0.5 eV of the gap. At 900 K it is still rising at one of those limits. At 900 K its coefficient is under 100 μV/K in size, so the carriers' own conduction of heat would leave a poor thermoelectric.", "The remaining notes are on the crystal's structure and ground state.", "At its size, the gap in r²SCAN+rVV10 is typically 20 to 40% too narrow, by our tests, and can be under half the real one."]}, "run_times": {"this_property": ["r²SCAN single point, 2 runs (6 atoms): 2 s (98 k-points) and 8 s (432 k-points) on 4 vCPUs (Intel Xeon).", "r²SCAN single point with band energies, 3 runs (6 atoms, 98 k-points): from 2 s (bands at 21 k-points) to 5 s (bands at 79 k-points) on 4 vCPUs (Intel Xeon), summing to 9 s.", "r²SCAN+SOC single point with band energies, 4 runs (6 atoms, 98 k-points): from 19 s (bands at 16 k-points) to 49 s (bands at 38 k-points) on 4 vCPUs, summing to 2.2 min.", "r²SCAN+SOC single point with band energies, 2 runs (6 atoms, 98 k-points): 19 s (bands at 118 k-points) and 83 s (bands at 219 k-points) on 16 vCPUs.", "Gaussian-process model of a hybrid's correction to the bands, 3 runs: 2 s each on 4 vCPUs (AMD EPYC), summing to 6 s.", "HSE06+SOC single point with band energies, 2 runs (6 atoms, 98 k-points, light settings): 3.7 min (bands at 15 k-points) and 4.3 min (bands at 19 k-points) on 16 vCPUs (AMD EPYC).", "BoltzTraP2, band interpolation and Boltzmann transport, 3 runs (6 atoms, 6 bands): from 15 s to 18 s (both of those: 357 irreducible k-points) on 4 vCPUs (AMD EPYC), summing to 50 s.", "Together these used 2.8 vCPU-hours."]}}